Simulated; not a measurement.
{"formula": "RbMnH3", "space_group": "P6_3/mmc", "property": "relaxed structure and formation energy", "method": {"name": "r²SCAN", "program": "dft", "known_error": "On compounds other than oxides and halides in our tests, it missed measured formation enthalpies by 0.06 eV per atom and volumes by 1.6% on average. Its competing phases and elements may have used any of our builds. Put on one zero, their energies agreed within 0.13 meV per atom in nine of ten, but about one magnetic run in fifty ended in another state."}, "notes": ["A learned potential took the relaxation's first steps, and DFT finished it. No distortion of lower symmetry was looked for, except any that an order of spins or orbitals brings, so the crystal may be unstable against one.", "The hull is built from a list of measured and predicted phases of these elements, in the same method. Most of those were relaxed by a learned potential and then loosely by DFT, which in a few left the potential's cell as it was.", "In our tests the cohesive energies of 22 transition metals missed by 0.4 eV per atom on average, and a compound carries its elements' errors in proportion.", "The formation energy leaves out zero-point energy, which matters with so much hydrogen.", "The formation energy is relative to bcc Rb, antiferromagnetic δ-Mn (lower in r²SCAN than its usual form) and H₂ molecules.", "Our list of phases has no other structure of this formula, so none was compared.", "Its gap is called direct or indirect in the zone of the magnetic cell, which is twice as large as the crystal's primitive cell and folds its bands.", "r²SCAN can choose the wrong magnetic order, or give one to a crystal that really has none."], "caution": "Some of these results are doubtful; see the notes after them.", "values": {"formation_energy_eV_per_atom": -0.17, "energy_above_hull_meV_per_atom": 21, "cohesive_energy_eV_per_atom": 2.37, "band_gap_eV": 1.15, "gap_is_direct": false, "least_direct_gap_eV": 1.2, "density_g_per_cm3": 2.91, "volume_Å3_per_atom": 16.38, "magnetic_order": "antiferromagnetic", "kind_of_order_is_decided_in_this_method": true, "net_moment_μB_per_formula_unit": 0.0, "dimensions_of_bonding": 3, "is_polar": false, "nearest_neighbours_Å": {"Mn–H": 1.91, "Rb–H": 3.06}, "neighbours": {"Rb": "12 H (6 at 3.06 and 6 at 3.30 Å) [RbH₁₂ anticuboctahedron]", "Mn": "6 H at 1.91 Å and 2 Mn at 2.56 Å (Mn–Mn–Mn 180°) [MnH₆ octahedron, angles 80 to 100°]", "H": "2 Mn at 1.91 Å (84° apart) and 4 Rb (2 at 3.06 and 2 at 3.30 Å)"}, "shortest_distances_of_other_pairs_Å": {"Rb–Mn": 3.73}, "lowest_mixture_of_other_formulas": [{"formula": "Rb2MnH6", "space_group": "Fm-3m", "share_of_atoms": 0.9, "formation_energy_eV_per_atom": -0.212, "structure_is_from": "Alexandria"}, {"formula": "Mn", "share_of_atoms": 0.1}], "energy_above_that_mixture_meV_per_atom": 21}, "structure": {"cell": {"a": 6.076, "c": 5.124}, "sites": [["Rb", "2c", "1/3", "2/3", 0.25], ["Mn", "2a", 0, 0, 0], ["H", "6h", 0.8648, 0.7296, 0.25]], "relaxed_in": "r²SCAN", "before_relaxation": {"source": "a calculated one, made by putting other elements into a structure from the Materials Project or the Crystallography Open Database and relaxing it with the learned potential PET-OMat", "space_group": "P6_3/mmc", "cell": {"a": 6.133, "c": 4.698}, "sites": [["Rb", "2c", "1/3", "2/3", 0.25], ["Mn", "2a", 0, 0, 0], ["H", "6h", 0.8781, 0.7562, 0.25]]}}, "notes_on_the_results": {"notes": ["Through its 6 H, Mn shares faces with 2 Mn. That count leaves out Rb.", "Against the structure on which the magnetic orders were first compared, the lowest one's relaxation strains the crystal by up to 3.1% and shifts atoms by up to 0.07 Å.", "Without a U, the gap in r²SCAN of a compound with moments on an open d shell can be several times too narrow."]}, "run_times": {"relaxation_and_ground_state": ["r²SCAN single point, 9 runs (10 atoms, spin-polarised): from 6 s (80 k-points) to 15 s (640 k-points) on 4 vCPUs, summing to 1.7 min.", "r²SCAN single point, 8 runs (20 atoms, spin-polarised): from 7 s (126 k-points, light settings) to 12 s (144 k-points, light settings) on 16 vCPUs (AMD EPYC), summing to 71 s.", "r²SCAN relaxation, 7 runs (spin-polarised): from 7 s (10 atoms, 288 k-points, 2 steps) to 24 s (20 atoms, 144 k-points, 6 steps) on 16 vCPUs (AMD EPYC), summing to 99 s.", "r²SCAN single point with band energies, 2 runs (20 atoms, 120 k-points, spin-polarised): 10 s (bands at 18 k-points) and 14 s (bands at 72 k-points) on 16 vCPUs (AMD EPYC).", "Together these used 58 vCPU-minutes."]}}